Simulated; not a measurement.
{"formula": "PbCdMnCl6", "space_group": "P-31c", "property": "magnetic ground state among collinear orders", "method": {"name": "r²SCAN+U+rVV10 (U = 1.7 eV on Mn)", "program": "dft", "known_error": "On oxides and halides with a U in our tests, it told rightly whether a magnet has a net moment or is an antiferromagnet in 158 of 184, missed measured ordered moments by 0.3 μB on average, and gave an order to 10 of 11 that really have none. Its competing phases and elements may have used any of our builds. Put on one zero, their energies agreed within 0.13 meV per atom in nine of ten, but about one magnetic run in fifty ended in another state."}, "notes": ["The moments are spins alone, and a site's is that within a sphere whose radius is about 0.4 of its atom's shortest bond.", "The values with spin–orbit coupling rest on a further run, with no atom moved and the spins started along c. All the others leave it out.", "In our tests on five chlorides and bromides, the gap in r²SCAN with a U was up to 1.5 eV too narrow.", "With spin–orbit coupling a gap in r²SCAN+U+rVV10 is usually too narrow, so it needn't be nearer the real one than the gap without."], "caution": "Some of these results are doubtful; see the notes after them.", "values": {"magnetic_order": "antiferromagnetic", "kind_of_order_is_decided_in_this_method": true, "net_moment_μB_per_formula_unit": 0.0, "site_moments_μB": {"Mn": [4.49, -4.49]}, "with_spin_orbit": {"sizes_of_spin_moments_μB": {"Mn": 4.49}}, "without_it_on_the_same_k_points": {"sizes_of_spin_moments_μB": {"Mn": 4.49}}, "list_of_orders": [{"order": "spins opposed in 2/3 of the Mn–Mn pairs at 6.64 Å and 1/3 at 7.26 Å", "energy_meV_per_magnetic_atom": -0.7}, {"order": "the ground state's order (spins opposed in none of the Mn–Mn pairs at 6.64 Å and all at 7.26 Å)", "energy_meV_per_magnetic_atom": -0.7}, {"order": "spins opposed in 2/3 of the Mn–Mn pairs at 6.64 Å and half at 7.26 Å", "energy_meV_per_magnetic_atom": -0.4}, {"order": "spins opposed in none of the Mn–Mn pairs at 6.64 Å and half at 7.26 Å", "energy_meV_per_magnetic_atom": -0.3}, {"order": "parallel spins", "energy_meV_per_magnetic_atom": 0}]}, "structure": {"cell": {"a": 6.637, "c": 12.324}, "sites": [["Pb", "2b", 0, 0, 0], ["Cd", "2c", "1/3", "2/3", 0.25], ["Mn", "2d", "2/3", "1/3", 0.25], ["Cl", "12i", 0.0098, 0.3656, 0.6318]], "relaxed_in": "r²SCAN+U+rVV10 (U = 1.7 eV on Mn)", "starting_structure": "a calculated one from the Alexandria database"}, "ground_state": {"method": "r²SCAN+U+rVV10", "program": "dft", "energy_above_hull_meV_per_atom": 23}, "notes_on_the_results": {"notes": ["By their coarse meshes of k-points, the list's energies can be several meV off.", "The lowest orders that were compared lie within 1 meV per magnetic atom of each other, so in this method the crystal would order only below about 10 K, if at all, unless other pairs of spins couple more strongly.", "Spins are parallel out to 6.64 Å, and opposed in all of the Mn–Mn pairs at 7.26 Å and in all at 9.83 Å. The spins form alternating (001) layers, 6.2 Å apart. With its spins parallel, the net moment is 5.00 μB per formula unit, which counts the spin outside the spheres too.", "This is the lowest state found from six collinear starts. The list's distances and energies, per Mn, are from rougher runs with fewer k-points, on the structure relaxed from parallel spins. With the full k-points, and relaxed only where that promised a gain, this state lies 0.7 meV per Mn below parallel spins. Relaxing this order promised next to no gain, so its structure is the one to which the parallel start relaxed. The order that is lowest in the list has no final run to set against this one, so the pattern of the opposed spins is in doubt. The list leaves out further states, from −0.2 up."]}}